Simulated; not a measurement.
{"formula": "SrZn(CO3)2", "space_group": "R-3", "property": "band gap under pressure", "method": {"name": "r²SCAN, from cells of slightly less and more volume with the shape and atoms relaxed, at 0 K", "program": "dft", "known_error": "In our tests of r²SCAN on nine mostly stiff crystals without moments, the gap's dE/d ln V was on average 1.0 eV from the measured one and its dE/dP 7 meV per GPa, though a soft crystal's error per GPa can be many times that."}, "notes": ["The remaining notes are on the crystal's structure and ground state.", "The gap in r²SCAN is typically 20 to 30% too narrow, by our tests."], "caution": "Some of these results are doubtful; see the notes after them.", "values": {"gap_slope_with_pressure_meV_per_GPa": null, "gap_slope_with_log_volume_eV": null, "least_direct_gap_slope_with_log_volume_eV": null, "hydrostatic_bulk_modulus_GPa": 90.0}, "structure": {"cell": {"a": 4.907, "c": 16.633}, "sites": [["Sr", "3a", 0, 0, 0], ["Zn", "3b", 0, 0, 0.5], ["C", "6c", 0, 0, 0.239], ["O", "18f", 0.0503, 0.2836, 0.241]], "relaxed_in": "r²SCAN", "starting_structure": "a calculated one, made by putting other elements into a structure from the Materials Project or the Crystallography Open Database and relaxing it with the learned potential PET-OMat"}, "ground_state": {"method": "r²SCAN", "program": "dft", "energy_above_hull_meV_per_atom": 23, "band_gap_eV": 4.72, "magnetic_order": "none"}, "notes_on_the_results": {"notes": ["With 2% less and more volume (steps of 0.02 in ln V), and the shape and atoms relaxed, the pressure changes by +1.87 and −1.74 GPa, which is a bulk modulus of 90.0 GPa. Each 1% of volume changes a by 0.17% and c by 0.67%.", "The r²SCAN gap changes by +39 meV when squeezed and by −53 meV when stretched. Those make no single slope. The squeezed side alone gives a dE/d ln V of −1.96 eV and the stretched side −2.64, and neither counts as a result.", "The least direct gap changes by +34 meV when squeezed and by −59 meV when stretched. Those make no single slope. The squeezed side alone gives a dE/d ln V of −1.71 eV and the stretched side −2.93, and neither counts as a result."]}, "run_times": {"this_property": ["r²SCAN relaxation in a fixed cell, 7 runs (10 atoms, 432 k-points): from 7 s (1 step) to 12 s (6 steps) on 16 vCPUs (AMD EPYC), summing to 68 s.", "r²SCAN single point with band energies, 3 runs (10 atoms, 81 k-points, bands at 53 k-points): 9 to 11 s each on 4 vCPUs (AMD EPYC), summing to 30 s.", "Together these used 20 vCPU-minutes."]}}